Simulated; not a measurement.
{"formula": "Li3P7", "space_group": "P2_12_12_1", "property": "point defect", "of": {"defect": "interstitial H"}, "method": {"name": "HSE06 supercell at one k-point, with the atoms held where r²SCAN left them after a search in PBEsol, and corrected for its size", "program": "VASP 6.6.1, with our DFT code for the band gap and the permittivities, and pydefect 0.10.1 for the correction", "known_error": "Hydrogen's levels were 0.09 eV from measured ones on average in eight semiconductors."}, "notes": ["Charges from +1 to −1 were calculated, in a supercell of 80 atoms whose images lie 12.4 Å apart. There, at one mean-value k-point, away from Γ, VASP relaxed twelve defect structures with PBEsol, and then, with r²SCAN, the best at each charge that the defect held. A relaxation stops, often at its first step in the second functional, once it is predicted to gain under 4 meV more in the first or 8 meV in the second, and that gain is counted. One that runs out of steps may have up to 50 meV left. The size correction (after Kumagai and Oba) uses a static permittivity of 9.1 to 10.4 by axis.", "Only its likeliest places were calculated, so a lower one may have been missed. Only the nearest neighbours are listed, so longer bonds may be left out.", "The remaining notes are on the crystal's structure and ground state.", "The gap in r²SCAN is typically 20 to 30% too narrow, by our tests."], "caution": "Some of these results are doubtful; see the notes after them.", "structure": {"cell": {"a": 7.625, "b": 9.831, "c": 10.536}, "sites": [["Li", "4a", 0.0703, 0.0255, 0.0147], ["Li", "4a", 0.0977, 0.801, 0.8093], ["Li", "4a", 0.1508, 0.6929, 0.3161], ["P", "4a", 0.0334, 0.9298, 0.2343], ["P", "4a", 0.0339, 0.9436, 0.566], ["P", "4a", 0.0945, 0.6334, 0.0048], ["P", "4a", 0.1265, 0.2816, 0.0046], ["P", "4a", 0.1366, 0.0483, 0.3882], ["P", "4a", 0.1841, 0.4287, 0.6178], ["P", "4a", 0.218, 0.3747, 0.1805]], "relaxed_in": "r²SCAN", "starting_structure": "a calculated one from the Materials Project"}, "values": {"host_band_gap_eV": 2.54, "stable_charges": [1, -1], "transition_levels": [{"charges": "+1/-1", "above_valence_band_eV": 1.37, "below_conduction_band_eV": 1.17}]}, "ground_state": {"method": "r²SCAN", "program": "our DFT code", "energy_above_hull_meV_per_atom": 3, "magnetic_order": "none"}, "notes_on_the_results": {"notes": ["VASP then ran HSE06 on four of the defect's structures and on the perfect cell, with the atoms held. Those are the states that were stable in r²SCAN or might become so, and the hybrid hasn't tested any other charge. The valence-band top is the perfect cell's highest level, moved by r²SCAN's step from its k-point to the true top, and the gap of 2.5 eV is HSE06's by our DFT code.", "As the Fermi level rises through the gap, the defect's charge goes from +1 to −1. (+1/−1) lies 1.37 eV above the valence-band top and 1.17 eV below the conduction-band bottom. It takes more than one electron at once (negative U), and there the charge 0 lies 0.35 eV higher.", "Counting from the valence-band top, the study from r²SCAN's energies, in the same gap, has (+1/−1) at 1.36 eV.", "At a charge of +1, it has 1 P at 1.43 Å. At a charge of −1, it has 3 Li at 1.76 to 1.87 Å, and 3 Li atoms have moved 0.8 to 1.0 Å towards it.", "HSE06 often makes so wide a gap too narrow, by a few tenths of an eV or, in the widest, by over 2 eV, so levels may lie further from one edge or both than is given, and one just inside the true gap may be missed."]}, "run_times": {"this_property": ["Our DFT code, r²SCAN single point (40 atoms, 3×3×3 k-mesh): 8 s on 16 vCPUs (AMD EPYC).", "Our DFT code, HSE06 single point with band energies (40 atoms, 3×3×3 k-mesh, bands at 3 k-points): 4.7 min on 32 vCPUs (AMD EPYC).", "Our DFT code, r²SCAN single point with band energies (40 atoms, 36 k-points, bands at 4 k-points): 13 s on 16 vCPUs (AMD EPYC).", "Our DFT code, r²SCAN DFPT Γ-point phonons, permittivity and Born charges with their ground state (40 atoms, 24 k-points, further k-points of its own for the field's response): 3.8 min on 16 vCPUs (AMD EPYC).", "pydefect, finite-size charge corrections, 29 runs: 2 to 3 s each on 4 vCPUs (AMD EPYC), summing to 73 s.", "Its runs, timed or not, include those on the perfect crystal, and the semilocal search for the defect's structures."]}}